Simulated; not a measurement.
{"formula": "BaIn2(P2O7)2", "space_group": "C2/c", "property": "surface energy and band edges", "of": {"face": "(1 1 2)", "terminations": ["O (out of PO), with 2 O at 0.64 Å, BaP (out of BaP2) at 1.06 Å, 3 O at 1.32 Å, O at 2.06 Å, P (out of PO) at 2.14 Å and 2 O at 2.28 Å beneath it as cut", "O (out of PO), with 2 O at 0.64 Å, P (out of BaP2) at 1.03 Å, 3 O at 1.32 Å, O at 2.06 Å, P (out of PO) at 2.14 Å and 2 O at 2.28 Å beneath it as cut"]}, "method": {"name": "r²SCAN on a slab", "program": "dft"}, "notes": ["The cut isn't flat, but goes round some atoms.", "The cut breaks 9.4 Ba–O (2.82 to 3.35 Å) and 6.7 In–O (2.10 to 2.15 Å) bonds per nm², for the two new faces together.", "The slab's two sides differ, so its energy and stress are their means, and any pair of numbers is in the order of the terminations.", "The slab is bare and stoichiometric. A learned potential (PET-OMat) chose its cut.", "The remaining notes are on the crystal's structure and ground state.", "The gap in r²SCAN is typically 20 to 30% too narrow, by our tests."], "caution": "Some of these results are doubtful; see the notes after them.", "values": {"mean_surface_energy_J_per_m2": null, "ionisation_energy_eV": null, "electron_affinity_eV": null}, "structure": {"cell": {"a": 10.946, "b": 10.685, "c": 9.914, "beta": 103.54}, "sites": [["Ba", "4c", 0.25, 0.25, 0], ["In", "4a", 0, 0, 0], ["In", "4e", 0, 0.4462, 0.25], ["P", "8f", 0.0559, 0.309, 0.5605], ["P", "8f", 0.2245, 0.0449, 0.3002], ["O", "8f", 0.0158, 0.1785, 0.5941], ["O", "8f", 0.0373, 0.402, 0.9017], ["O", "8f", 0.0683, 0.3198, 0.4129], ["O", "8f", 0.1347, 0.0863, 0.1666], ["O", "8f", 0.1637, 0.0143, 0.418], ["O", "8f", 0.187, 0.4386, 0.2143], ["O", "8f", 0.1905, 0.3301, 0.6639]], "relaxed_in": "r²SCAN", "starting_structure": "a calculated one from the Materials Project", "slab": {"atoms": 210, "thickness_A": 18.9, "surface_cell": {"a": 7.65, "b": 19.57, "gamma": 96.0}}}, "ground_state": {"method": "r²SCAN", "program": "dft", "energy_above_hull_meV_per_atom": 0, "magnetic_order": "none"}, "notes_on_the_results": {"notes": ["As cut, the slab has an electric field inside, from a polar cut or from charge that passes between its sides, and it wasn't relaxed. Another termination of this face needn't have one. Such a field tilts a slab's levels, and makes its energy depend on its thickness. So its figures are unreliable, and none is given as a value."], "on_the_method": {"known_error": "None applies, since it gives no value."}}, "run_times": {"this_property": ["The learned potential PET-OMat, first guess at the structure, which DFT may not use (42 atoms): 12 s on 4 vCPUs (AMD EPYC).", "The learned potential PET-OMat, screening and relaxations of candidate slabs, 5 runs (at most 128 atoms): from 4.5 min (1 face) to 18 min (12 faces) on 16 vCPUs (AMD EPYC), summing to 45 min.", "r²SCAN relaxation in a fixed cell, 4 runs (4 k-points, cell with vacuum): from 64 s (84 atoms, 6 steps) to 5.8 min (210 atoms, 10 steps) on 16 vCPUs (AMD EPYC), summing to 13 min.", "r²SCAN single point, 23 runs: from 12 s (42 atoms, 24 k-points) to 25 min (210 atoms, 24 k-points, cell with vacuum) on 16 vCPUs (AMD EPYC), summing to 2.3 h.", "r²SCAN single point (42 atoms, 20 k-points): 35 s on 4 vCPUs (AMD EPYC).", "r²SCAN single point with band energies, 2 runs (bands at 14 k-points, cell with vacuum): 2.6 min (126 atoms, 6 k-points) and 6.8 min (210 atoms, 4 k-points) on 16 vCPUs (AMD EPYC).", "r²SCAN single point with band energies, 2 runs (42 atoms, bands at 1 k-point): 20 s (12 k-points) and 26 s (18 k-points) on 4 vCPUs (AMD EPYC).", "HSE06 single point (42 atoms, 12 k-points): 24 s on 16 vCPUs (AMD EPYC).", "HSE06 single point (84 atoms, 4 k-points, cell with vacuum): 3.2 min on 16 vCPUs (AMD EPYC).", "Together these used 56 vCPU-hours.", "These runs were for 6 cuts of its faces together."]}}